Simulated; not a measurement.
{"formula": "CaZr4Rh5", "space_group": "P4/mmm", "property": "Bader charges", "method": {"name": "r²SCAN, with Bader's analysis of the density", "program": "our DFT code", "known_error": "In our tests on over 100 crystals, our DFT code's and VASP's mean charges of an element differed by 0.01 e in the median, and by about 0.3 e at most, in perchlorates, where our DFT code's match a calculation with all the electrons."}, "notes": ["Sites are numbered by element in the order of the structure's list, and are given only where an element's atoms differ by 0.05 e or more.", "A Bader charge is not an oxidation state: in a salt it's usually smaller, and in an alloy it also counts how the atoms share the space.", "Our own script averages the atoms' charges, and gives any maximum of the density on a bond between two like atoms of a non-metal or metalloid to those atoms.", "Electrons between the atoms, as in an electride, count as an atom's unless the density has a maximum there."], "values": {"mean_charges_e": {"Ca": 1.31, "Zr": 1.61, "Rh": -1.55}, "charges_of_unlike_sites_e": {"Rh1": -1.57, "Rh2": -1.58, "Rh3": -1.51}, "mean_basin_volumes_Å3": {"Ca": 13.9, "Zr": 13.3, "Rh": 23.3}}, "structure": {"cell": {"a": 3.276, "c": 17.118}, "sites": [["Ca", "1a", 0, 0, 0], ["Zr", "2g", 0, 0, 0.2078], ["Zr", "2g", 0, 0, 0.4039], ["Rh", "1d", 0.5, 0.5, 0.5], ["Rh", "2h", 0.5, 0.5, 0.1265], ["Rh", "2h", 0.5, 0.5, 0.3099]], "relaxed_in": "r²SCAN", "starting_structure": "a calculated one from the Alexandria database"}, "ground_state": {"method": "r²SCAN", "program": "our DFT code", "energy_above_hull_meV_per_atom": 29, "magnetic_order": "none"}, "run_times": {"this_property": ["Our DFT code, r²SCAN single point with Bader charges (10 atoms, 484 k-points): 25 s on 4 vCPUs (AMD EPYC)."]}}